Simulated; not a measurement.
{"material": "CaAl2Si2", "space_group": "P-3m1 (164)", "method": "Plane-wave PAW DFT in our DFT code, on a perfect, fully ordered crystal, which may really be disordered, or stable only at another pressure or temperature. The main method, r²SCAN, relaxed it at 0 K within its space group, and searched its primitive cell for a lower electronic or magnetic state. Its Fermi surface is in r²SCAN, PBEsol, LAK (the meta-GGA of Lebeda, Aschebrock and Kümmel) and HSE06, all from that structure and any moments, with no further search. Spin–orbit coupling is left out unless it's named. The interpolated bands were cut into sheets at a row of energies, for a thermal mean at 295 K, and Chambers's formula was summed over the electrons' semiclassical orbits on them, without magnetic breakdown. Except in any section on phonons, the scattering isn't calculated. Every state is assumed to have either the same mean free path λ or the same relaxation time, whose size then cancels from the weak-field Hall coefficient. The Hall tensors for assumed scattering in r²SCAN, PBEsol, LAK and HSE06, at 295 K, and any bands' parts of them, come instead from further runs, in which our own code summed the weak-field limit of Chambers's formula over the sheets' triangles, with no orbits. Those sheets were cut at the usual accuracy.", "definitions": "The Hall tensor R is that of E = (R B) × J, and is negative for electrons. Its mean is a third of its trace. The Hall density is 1/|eR|, from that mean, and counts the carriers only for a single round pocket. ρλ is the resistivity times an equal path, and its mean is that of the mean conductivity. The Hall mobility is the size of the mean R over the mean resistivity, so in an anisotropic metal it mixes directions. It's left out where the anisotropy is extreme, or puts it above the mobility for every choice of axes. The ballistic conductance is per area of the named plane. x lies along a, y in the plane of a and b, and z at right angles to both.", "tests": "Our tests, as shares of a Hall tensor's largest component (or of 0.5e-10 m³/C, if that is more), for assumed scattering: in the main method, finer meshes and sheets moved about 4,000 metals' tensors at 0 K by a median 0.3%, about one in 100 by over 10%, and the worst by 56%. Our own sum over the triangles stands in for the orbits where the usual sheets failed, where ρλ differs over tenfold between directions, or where the tensors at 0 and 295 K lie very far apart. In PBEsol, VASP with BoltzTraP2 repeated 131 cells of up to 8 atoms within a median 2.5% for equal paths and 5% for equal times, though a tenth were over about 20% off, and the worst 73%. The finer settings moved the mean transverse magnetoresistance at 100 T nm by a median 0.3% of itself and up to 20%, where it's over 0.001%. HSE06's k-mesh is twice as coarse as the others', and neither it nor the phonons' meshes were tested.", "lab_check": "Our Hall coefficients missed their lab check, which was fixed beforehand for equal paths. In 15 nonmagnetic compounds at room temperature, two of them silicides and none an aluminide, the main method's differed from the measured ones by a median 59%, with one sign wrong, and 5 of 14 elements' signs were wrong too. For equal times the compounds' differed by 57%, with no sign wrong. With the phonons' own scattering they differed by 39%, with no sign wrong, in the 14 that gave a value. Most of the measurements are of films or were read off figures, and three doubtful ones were left out. Other studies of three of our worst misses, which we looked for only afterwards, differ from those used by up to tenfold and lie nearer to ours, so these figures may overstate our errors up to twofold.", "series": ["Crystals in P-3m1 with 2 Al, 2 Si and 1 X in the primitive cell: Hall coefficients"], "doubts": ["Some of these results are doubtful; see the notes after them."], "with_the_phonons'_scattering": "Its phonons weren't calculated, so its stability is unchecked too.", "Hall_coefficient_at_295_K_for_assumed_scattering_1e-10_m3_C": {"r²SCAN": {"equal_mean_free_paths": {"field along a": -1.07, "field along c": -32.1, "mean": -11.4}, "equal_relaxation_times": {"field along a": 2.66, "field along c": -6.06, "mean": -0.25}}, "PBEsol": {"equal_mean_free_paths": {"field along a": 7.64, "field along c": -12.4, "mean": 0.945}, "equal_relaxation_times": {"field along a": 2.35, "field along c": -7.46, "mean": -0.916}}, "LAK": {"equal_mean_free_paths": {"field along a": -59.0, "field along c": -73.2, "mean": -63.7}, "equal_relaxation_times": {"field along a": 167.0, "field along c": 161.0, "mean": 165.0}}, "HSE06": {"equal_mean_free_paths": {"field along a": -51.7, "field along c": -71.5, "mean": -58.3}, "equal_relaxation_times": {"field along a": 38.6, "field along c": 41.4, "mean": 39.5}}}, "its_mean_for_equal_paths": {"sign": "The methods disagree on its sign.", "range_across_methods_1e-10_m3_C": 64.6, "as_percent_of_their_mean_size": 190.0, "equal_times_give_the_opposite_sign_in": ["PBEsol", "LAK", "HSE06"]}, "from_that_mean": {"r²SCAN": {"sign": "as of electrons", "Hall_density_1e22_per_cm3": 0.547, "Hall_density_per_atom": 0.115, "Hall_mobility_for_each_nm_of_path_cm2_V_s": 0.987}}, "by_band_in_r²SCAN_for_equal_paths": {"about": "The bands near the Fermi level, upwards in energy, but for those with next to no part. Two that a screw axis sticks together on a face of the zone count as one.", "bands": [{"percent_of_the_conductivity": 0.8, "part_of_the_mean_Hall_coefficient_1e-10_m3_C": 4.45}, {"percent_of_the_conductivity": 11.5, "part_of_the_mean_Hall_coefficient_1e-10_m3_C": 22.2}, {"percent_of_the_conductivity": 31.3, "part_of_the_mean_Hall_coefficient_1e-10_m3_C": 39.9}, {"percent_of_the_conductivity": 56.4, "part_of_the_mean_Hall_coefficient_1e-10_m3_C": -78.0}]}, "magnetoresistance": {"about": "The rise of the resistivity in a field, in % and to no finer than 0.001, for equal paths. It depends only on the field times the path. A mean is over fields and currents along x, y and z. These values have no lab check.", "transverse_mean": {"r²SCAN": {"100 T nm": 3.7, "1000 T nm": 140.0}, "PBEsol": {"100 T nm": 2.6, "1000 T nm": 85.0}, "LAK": {"100 T nm": 6.7, "1000 T nm": 290.0}, "HSE06": {"100 T nm": 5.2, "1000 T nm": 220.0}}, "longitudinal_mean": {"r²SCAN": {"100 T nm": 1.1, "1000 T nm": 17.0}, "PBEsol": {"100 T nm": 0.79, "1000 T nm": 13.0}, "LAK": {"100 T nm": 1.8, "1000 T nm": 18.0}, "HSE06": {"100 T nm": 1.5, "1000 T nm": 18.0}}, "in_r²SCAN_at_100_T_nm": {"field along x": {"current along x": 1.0, "current along y": 3.1, "current along z": 3.7}, "field along y": {"current along x": 3.1, "current along y": 1.1, "current along z": 3.8}, "field along z": {"current along x": 4.2, "current along y": 4.2, "current along z": 1.3}}}, "Fermi_surface": {"r²SCAN": {"rho_lambda_1e-16_ohm_m2": {"along a": 94.7, "along c": 208.0, "mean": 116.0}, "mean_speed_1e5_m_s": 4.28, "ballistic_conductance_1e15_S_m2": {"(0001)": 0.0449, "(10-10)": 0.0726, "(11-20)": 0.0739, "(10-11)": 0.0685}}, "PBEsol": {"rho_lambda_1e-16_ohm_m2": {"along a": 45.6, "along c": 81.9, "mean": 53.5}, "mean_speed_1e5_m_s": 5.35, "ballistic_conductance_1e15_S_m2": {"(0001)": 0.106, "(10-10)": 0.153, "(11-20)": 0.156, "(10-11)": 0.146}}, "LAK": {"rho_lambda_1e-16_ohm_m2": {"along a": 394.0, "along c": 1010.0, "mean": 494.0}, "mean_speed_1e5_m_s": 3.06, "ballistic_conductance_1e15_S_m2": {"(0001)": 0.00975, "(10-10)": 0.0173, "(11-20)": 0.0175, "(10-11)": 0.0163}}, "HSE06": {"rho_lambda_1e-16_ohm_m2": {"along a": 213.0, "along c": 549.0, "mean": 268.0}, "mean_speed_1e5_m_s": 3.62, "ballistic_conductance_1e15_S_m2": {"(0001)": 0.018, "(10-10)": 0.032, "(11-20)": 0.0324, "(10-11)": 0.03}}}, "at_0_K": {"Hall_coefficient_1e-10_m3_C": {"r²SCAN": {"equal_mean_free_paths": {"field along a": -15.6, "field along c": -34.5, "mean": -21.9}, "equal_relaxation_times": {"field along a": -1.41, "field along c": -1.83, "mean": -1.55}}, "PBEsol": {"equal_mean_free_paths": {"field along a": 8.82, "field along c": -13.0, "mean": 1.56}, "equal_relaxation_times": {"field along a": 3.54, "field along c": -7.53, "mean": -0.153}}, "LAK": {"equal_mean_free_paths": {"field along a": -326.0, "field along c": -268.0, "mean": -307.0}, "equal_relaxation_times": {"field along a": 376.0, "field along c": 338.0, "mean": 363.0}}, "HSE06": {"equal_mean_free_paths": {"field along a": -108.0, "field along c": -97.8, "mean": -105.0}, "equal_relaxation_times": {"field along a": 73.7, "field along c": 76.3, "mean": 74.5}}}, "largest_change_of_a_component_with_finer_meshes_and_sheets_in_r²SCAN": {"equal_mean_free_paths": {"1e-10_m3_C": 0.28, "percent_of_the_largest_component": 0.8}, "equal_relaxation_times": {"1e-10_m3_C": 0.12, "percent_of_the_largest_component": 6.5}}}, "copper_calculated_likewise": {"Hall_coefficient_at_295_K_1e-10_m3_C": {"with_the_phonons'_scattering": {"r²SCAN": -0.399, "PBEsol": -0.389, "RPBE": -0.477}, "equal_mean_free_paths": {"r²SCAN": -0.357, "PBEsol": -0.358, "LAK": -0.35, "HSE06": -0.375}, "equal_relaxation_times": {"r²SCAN": -0.452, "PBEsol": -0.453, "LAK": -0.444, "HSE06": -0.472}}, "transverse_magnetoresistance_at_100_T_nm_percent": {"r²SCAN": 0.027, "PBEsol": 0.027, "LAK": 0.027, "HSE06": 0.028}}, "structure_in_r²SCAN": {"conventional_cell": {"lengths_A": [4.1381, 4.1381, 7.1047], "angles_deg": [90.0, 90.0, 120.0]}, "primitive_vectors_A": [[4.1381, 0.0, 0.0], [-2.0691, 3.5837, 0.0], [0.0, 0.0, 7.1047]], "fractional_sites": [["Ca", 0.0, 0.0, 0.0], ["Al", 0.3333, 0.6667, 0.3713], ["Al", 0.6667, 0.3333, 0.6287], ["Si", 0.3333, 0.6667, 0.7346], ["Si", 0.6667, 0.3333, 0.2654]]}, "notes_on_the_results": {"doubts": ["In LAK and HSE06 its Fermi surface is small, so a slight shift of its bands or slight doping could change these values greatly.", "For a field along at least one axis, the Hall coefficient's sign depends on the scattering.", "At 0 K, finer settings move r²SCAN's Hall tensor for equal times by over 5% of its largest component.", "In r²SCAN its bands' parts of the mean Hall coefficient for equal paths nearly cancel, so unequal scattering could change even its sign.", "In r²SCAN its ρλ differs 2.2-fold between directions, so a polycrystal's Hall coefficient can lie far from this mean."]}, "run_times": ["r²SCAN relaxation of the crystal, with a search for lower electronic states, in our DFT code (5 atoms): 132 s on 32 vCPUs (Intel Xeon).", "r²SCAN Fermi sheets at 295 K, with their orbits in a magnetic field, in our DFT code (5 atoms): 72 s on 16 vCPUs (AMD EPYC).", "r²SCAN Fermi sheets at 0 K, with their orbits in a magnetic field, in our DFT code, 2 runs (5 atoms): 21 to 60 s each on 16 vCPUs (Intel Xeon).", "PBEsol Fermi sheets at 295 K, with their orbits in a magnetic field, in our DFT code (5 atoms): 45 s on 16 vCPUs (AMD EPYC).", "PBEsol Fermi sheets at 0 K, with their orbits in a magnetic field, in our DFT code (5 atoms): 22 s on 16 vCPUs (Intel Xeon).", "LAK Fermi sheets at 295 K, with their orbits in a magnetic field, in our DFT code (5 atoms): 50 s on 16 vCPUs (Intel Xeon).", "LAK Fermi sheets at 0 K, with their orbits in a magnetic field, in our DFT code (5 atoms): 16 s on 16 vCPUs (Intel Xeon).", "HSE06 Fermi sheets at 295 K, with their orbits in a magnetic field, in our DFT code (5 atoms): 70 s on 16 vCPUs (AMD EPYC 9755).", "HSE06 Fermi sheets at 0 K, with their orbits in a magnetic field, in our DFT code (5 atoms): 15 s on 16 vCPUs (AMD EPYC).", "r²SCAN Fermi sheets at 295 K, for the sum over their triangles, in our DFT code (5 atoms): 49 s on 16 vCPUs (Intel Xeon).", "PBEsol Fermi sheets at 295 K, for the sum over their triangles, in our DFT code (5 atoms): 106 s on 16 vCPUs (Intel Xeon).", "LAK Fermi sheets at 295 K, for the sum over their triangles, in our DFT code (5 atoms): 45 s on 16 vCPUs (Intel Xeon).", "HSE06 Fermi sheets at 295 K, for the sum over their triangles, in our DFT code (5 atoms): 108 s on 16 vCPUs (Intel Xeon)."]}